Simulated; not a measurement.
{"formula": "TlAgSe", "space_group": "Pnma", "property": "infrared spectrum", "method": {"name": "r²SCAN, from the harmonic vibrations at Γ and the Born charges", "program": "dft", "known_error": "In our tests of r²SCAN on 200 measured infrared and Raman lines of 41 crystals, half of the frequencies were within 1.6% and nine in ten within 7%, soft ones worst, but no intensity was compared with a measurement."}, "notes": ["By symmetry, the optical modes are 6Ag + 3B1g + 6B2g + 3B3g, seen in Raman spectra alone; 5B1u + 2B2u + 5B3u, seen in infrared spectra alone; and 3Au, seen in neither.", "Only a few kinds of bond are examined in naming a mode's motion, so it may also stretch others.", "The lines are at their harmonic, transverse frequencies. Stability away from Γ wasn't calculated. Intensities are areas, averaged over directions and for a mole of the formula as it's written. A relative one has the largest as 100, and is null where symmetry forbids the line. Brackets give the direction of the field that is absorbed. Only the main shares of the kinetic energy are given.", "The values leave out spin–orbit coupling.", "The remaining notes are on the crystal's structure and ground state.", "r²SCAN puts Cu's and Ag's filled d levels too high, so such a compound's gap is typically 0.6 to 1.1 eV too narrow, and can close.", "With spin–orbit coupling a gap in r²SCAN is usually too narrow, so it needn't be nearer the real one than the gap without."], "structure": {"cell": {"a": 8.419, "b": 4.67, "c": 7.559}, "sites": [["Tl", "4c", 0.0035, 0.25, 0.181], ["Ag", "4c", 0.3268, 0.25, 0.9155], ["Se", "4c", 0.1812, 0.25, 0.6016]], "relaxed_in": "r²SCAN", "starting_structure": "a calculated one from the Materials Project"}, "values": {"infrared_active_lines": 12, "strongest_line_cm-1": 112, "its_intensity_km_per_mol": 180, "total_intensity_km_per_mol": 589, "highest_polar_longitudinal_frequency_cm-1": 152, "lines": [{"frequency_cm-1": 23, "symmetry": "Au", "relative_intensity": null, "raman_active": false, "kinetic_energy": "Tl 71%, Ag 23%"}, {"frequency_cm-1": 27, "symmetry": "B2g", "relative_intensity": null, "raman_active": true, "kinetic_energy": "Tl 50%, Ag 48%"}, {"frequency_cm-1": 28, "symmetry": "Ag", "relative_intensity": null, "raman_active": true, "kinetic_energy": "Tl 93%"}, {"frequency_cm-1": 28, "symmetry": "B1u (∥ c)", "relative_intensity": 5, "raman_active": false, "kinetic_energy": "Ag 70%, Tl 23%"}, {"frequency_cm-1": 29, "symmetry": "B3u (∥ a)", "relative_intensity": 9, "raman_active": false, "kinetic_energy": "Tl 81%"}, {"frequency_cm-1": 36, "symmetry": "Ag", "relative_intensity": null, "raman_active": true, "kinetic_energy": "Ag 55%, Tl 40%"}, {"frequency_cm-1": 39, "symmetry": "B1g", "relative_intensity": null, "raman_active": true, "kinetic_energy": "Ag 59%, Tl 22%, Se 19%"}, {"frequency_cm-1": 44, "symmetry": "B3g", "relative_intensity": null, "raman_active": true, "kinetic_energy": "Tl 65%, Ag 26%"}, {"frequency_cm-1": 45, "symmetry": "Ag", "relative_intensity": null, "raman_active": true, "kinetic_energy": "Ag 63%, Se 29%"}, {"frequency_cm-1": 46, "symmetry": "B2g", "relative_intensity": null, "raman_active": true, "kinetic_energy": "Tl 50%, Ag 49%"}, {"frequency_cm-1": 46, "symmetry": "B1g", "relative_intensity": null, "raman_active": true, "kinetic_energy": "Tl 77%"}, {"frequency_cm-1": 47, "symmetry": "B3u (∥ a)", "relative_intensity": 5, "raman_active": false, "kinetic_energy": "Ag 55%, Tl 42%"}, {"frequency_cm-1": 48, "symmetry": "B2u (∥ b)", "relative_intensity": 36, "raman_active": false, "kinetic_energy": "Tl 48%, Ag 29%, Se 23%"}, {"frequency_cm-1": 49, "symmetry": "B1u (∥ c)", "relative_intensity": 16, "raman_active": false, "kinetic_energy": "Tl 49%, Ag 31%, Se 20%"}, {"frequency_cm-1": 50, "symmetry": "Au", "relative_intensity": null, "raman_active": false, "kinetic_energy": "Ag 53%, Tl 29%, Se 17%"}, {"frequency_cm-1": 51, "symmetry": "B3g", "relative_intensity": null, "raman_active": true, "kinetic_energy": "Ag 43%, Tl 35%, Se 22%"}, {"frequency_cm-1": 55, "symmetry": "Ag", "relative_intensity": null, "raman_active": true, "kinetic_energy": "Ag 40%, Se 33%, Tl 27%"}, {"frequency_cm-1": 57, "symmetry": "B2g", "relative_intensity": null, "raman_active": true, "kinetic_energy": "Tl 87%"}, {"frequency_cm-1": 61, "symmetry": "B3u (∥ a)", "relative_intensity": 63, "raman_active": false, "kinetic_energy": "Se 57%, Tl 24%, Ag 19%", "motion": "stretches Ag–Se"}, {"frequency_cm-1": 69, "symmetry": "B1u (∥ c)", "relative_intensity": 0, "raman_active": false, "kinetic_energy": "Tl 71%, Ag 28%"}, {"frequency_cm-1": 77, "symmetry": "Ag", "relative_intensity": null, "raman_active": true, "kinetic_energy": "Se 60%, Tl 32%"}, {"frequency_cm-1": 90, "symmetry": "B1u (∥ c)", "relative_intensity": 15, "raman_active": false, "kinetic_energy": "Se 95%"}, {"frequency_cm-1": 90, "symmetry": "B3u (∥ a)", "relative_intensity": 19, "raman_active": false, "kinetic_energy": "Ag 80%, Se 19%", "motion": "stretches Ag–Se"}, {"frequency_cm-1": 91, "symmetry": "B2g", "relative_intensity": null, "raman_active": true, "kinetic_energy": "Ag 82%"}, {"frequency_cm-1": 110, "symmetry": "B2g", "relative_intensity": null, "raman_active": true, "kinetic_energy": "Se 92%", "motion": "stretches Ag–Se"}, {"frequency_cm-1": 112, "symmetry": "B2u (∥ b)", "relative_intensity": 100, "raman_active": false, "kinetic_energy": "Se 57%, Ag 43%", "motion": "stretches Ag–Se"}, {"frequency_cm-1": 127, "symmetry": "B1u (∥ c)", "relative_intensity": 56, "raman_active": false, "kinetic_energy": "Se 57%, Ag 43%", "motion": "stretches Ag–Se"}, {"frequency_cm-1": 128, "symmetry": "B3g", "relative_intensity": null, "raman_active": true, "kinetic_energy": "Se 69%, Ag 31%", "motion": "stretches Ag–Se"}, {"frequency_cm-1": 140, "symmetry": "Au", "relative_intensity": null, "raman_active": false, "kinetic_energy": "Se 76%, Ag 24%", "motion": "stretches Ag–Se"}, {"frequency_cm-1": 140, "symmetry": "B1g", "relative_intensity": null, "raman_active": true, "kinetic_energy": "Se 71%, Ag 28%", "motion": "stretches Ag–Se"}, {"frequency_cm-1": 147, "symmetry": "Ag", "relative_intensity": null, "raman_active": true, "kinetic_energy": "Se 71%, Ag 29%", "motion": "stretches Ag–Se"}, {"frequency_cm-1": 148, "symmetry": "B3u (∥ a)", "relative_intensity": 3, "raman_active": false, "kinetic_energy": "Se 91%", "motion": "stretches Ag–Se"}, {"frequency_cm-1": 155, "symmetry": "B2g", "relative_intensity": null, "raman_active": true, "kinetic_energy": "Se 90%", "motion": "stretches Ag–Se"}]}, "ground_state": {"method": "r²SCAN", "program": "dft", "energy_above_hull_meV_per_atom": 0, "magnetic_order": "none"}, "notes_on_the_results": {"notes": ["The Born charges, as means over directions and each element's atoms, are 2.35 for Tl, 1.19 for Ag and −3.54 for Se. A line's dipole needn't follow from the mean Born charges, since their principal values run from 0.67 to 1.49 for Ag."]}, "run_times": {"this_property": ["r²SCAN DFPT Γ-point phonons, permittivity and Born charges with their ground state (12 atoms, 90 k-points, 360-point k-mesh for the density and further k-points of its own for the field's response): 2.5 min on 16 vCPUs (AMD EPYC).", "r²SCAN DFPT Γ-point phonons with their ground state (12 atoms, 320 k-points): 2.4 min on 16 vCPUs (AMD EPYC).", "Together these used 79 vCPU-minutes."]}}